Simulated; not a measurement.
{"formula": "C10H8O6Pb", "space_group": "C2/c", "property": "electric field gradients and quadrupole couplings", "method": {"name": "r²SCAN+rVV10", "program": "dft", "known_error": "In our tests on 74 crystals, 83 quadrupole couplings of various elements lay typically 10% from the measured ones, and within 25% four times in five, though small ones can be far off."}, "notes": ["The gradients are for atoms at rest. Vzz is the tensor's principal value of largest size. A coupling is the size of eQVzz/h, for the isotope's tabulated quadrupole moment Q (Stone, IAEA, INDC(NDS)-0833, 2021). A site's number counts its element's sites in the structure's order.", "Spin–orbit coupling is left out, which can move the gradients at and beside Pb. In our tests it moved some heavy elements' by next to nothing, and Bi's in Bi₂Se₃ by over half.", "We haven't compared a gradient at Pb with measurement, so the known error doesn't cover it.", "Our tests had no ²H. Where water or a CH₃, NH₃ or NH₄ group turns, a measured coupling is an average, and can be far smaller.", "The remaining notes are on the crystal's structure and ground state.", "The gap in r²SCAN+rVV10 is typically 20 to 30% too narrow, by our tests."], "values": {"sites": {"Pb": {"Vzz_1e21_V_per_m2": -34.3, "asymmetry": 0.61}, "H1": {"Vzz_1e21_V_per_m2": 2.75, "asymmetry": 0.06, "isotope": "2H", "quadrupole_coupling_size_MHz": 0.19, "highest_NQR_line_MHz": 0.145}, "H2": {"Vzz_1e21_V_per_m2": 2.82, "asymmetry": 0.06, "isotope": "2H", "quadrupole_coupling_size_MHz": 0.195, "highest_NQR_line_MHz": 0.149}, "H3": {"Vzz_1e21_V_per_m2": 2.57, "asymmetry": 0.05, "isotope": "2H", "quadrupole_coupling_size_MHz": 0.178, "highest_NQR_line_MHz": 0.136}, "H4": {"Vzz_1e21_V_per_m2": 2.75, "asymmetry": 0.2, "isotope": "2H", "quadrupole_coupling_size_MHz": 0.19, "highest_NQR_line_MHz": 0.152}, "C1": {"Vzz_1e21_V_per_m2": 3.15, "asymmetry": 0.05}, "C2": {"Vzz_1e21_V_per_m2": 3.02, "asymmetry": 0.13}, "C3": {"Vzz_1e21_V_per_m2": 2.7, "asymmetry": 0.41}, "C4": {"Vzz_1e21_V_per_m2": 3.93, "asymmetry": 0.36}, "C5": {"Vzz_1e21_V_per_m2": 3.49, "asymmetry": 0.35}, "O1": {"Vzz_1e21_V_per_m2": -10.9, "asymmetry": 0.8, "Vzz_axis": "at 84° to its shortest bond (to C)", "isotope": "17O", "quadrupole_coupling_size_MHz": 6.74, "highest_NQR_line_MHz": 1.84}, "O2": {"Vzz_1e21_V_per_m2": -17.1, "asymmetry": 0.78, "Vzz_axis": "at 88° to the line to its nearest atom, an H", "isotope": "17O", "quadrupole_coupling_size_MHz": 10.6, "highest_NQR_line_MHz": 2.9}, "O3": {"Vzz_1e21_V_per_m2": -11.8, "asymmetry": 0.59, "Vzz_axis": "at 88° to its shortest bond (to C)", "isotope": "17O", "quadrupole_coupling_size_MHz": 7.32, "highest_NQR_line_MHz": 2.07}}}, "structure": {"cell": {"a": 10.048, "b": 9.712, "c": 9.966, "beta": 100.13}, "sites": [["Pb", "4e", 0, 0.2398, 0.25], ["H", "8f", 0.0995, 0.183, 0.6593], ["H", "8f", 0.1489, 0.1757, 0.923], ["H", "8f", 0.1598, 0.4271, 0.9469], ["H", "8f", 0.1746, 0.3554, 0.5346], ["C", "8f", 0.0554, 0.1028, 0.5896], ["C", "8f", 0.0832, 0.0997, 0.9578], ["C", "8f", 0.1394, 0.0032, 0.5476], ["C", "8f", 0.1816, 0.4879, 0.7467], ["C", "8f", 0.2103, 0.4901, 0.4006], ["O", "8f", 0.1198, 0.4199, 0.1707], ["O", "8f", 0.1588, 0.3608, 0.4331], ["O", "8f", 0.2224, 0.3768, 0.7042]], "relaxed_in": "r²SCAN+rVV10", "starting_structure": "a measured one from the Crystallography Open Database"}, "ground_state": {"method": "r²SCAN+rVV10", "program": "dft", "energy_above_hull_meV_per_atom": 173, "magnetic_order": "none"}, "notes_on_the_results": {"notes": ["By Löwdin's projections, O1's p orbital along the axis of Vzz holds 1.78 electrons, and the two across it 1.52 each on average; O2's p orbital along the axis of Vzz holds 1.92 electrons, and the two across it 1.48 each on average; O3's p orbital along the axis of Vzz holds 1.80 electrons, and the two across it 1.51 each on average. These counts move charge from anions to cations, so they compare only between sites with like neighbours, and to about 0.03 electron. In our tests such counts followed large changes of a gradient, but not always those of about 10%."]}, "run_times": {"this_property": ["r²SCAN+rVV10 single point with electric field gradients (50 atoms, 96 k-points): 26 s on 16 vCPUs (AMD EPYC).", "r²SCAN+rVV10 single point (50 atoms, 96 k-points): 27 s on 16 vCPUs (AMD EPYC).", "Together these used 14 vCPU-minutes."]}}